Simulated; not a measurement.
{"formula": "Mg2Ru2Ge", "space_group": "P4/mbm", "property": "electric field gradients and quadrupole couplings", "method": {"name": "r²SCAN", "program": "dft", "known_error": "In our tests on 74 crystals, none a known magnet or with a U, 83 quadrupole couplings lay typically 10% from the measured ones, but small ones can be far off, and in four salts with nearly degenerate d orbitals Fe's Mössbauer splittings were mostly 1.6 to 3 times too large."}, "notes": ["The gradients are for atoms at rest. Vzz is the tensor's principal value of largest size. A coupling is the size of eQVzz/h, for the isotope's tabulated quadrupole moment Q (Stone, IAEA, INDC(NDS)-0833, 2021).", "The gradients are those of the magnetic state, whose order, uneven filling of the orbitals or slight distortion can give a site a gradient or an asymmetry that the structure's symmetry forbids. Where it makes a site's atoms differ, the largest is given. An NQR line leaves out the hyperfine field of that order, which would split it."], "caution": "Some of these results are doubtful; see the notes after them.", "structure": {"cell": {"a": 6.235, "c": 4.278}, "sites": [["Mg", "4g", 0.1654, 0.6654, 0], ["Ru", "4h", 0.3595, 0.8595, 0.5], ["Ge", "2b", 0, 0, 0.5]], "relaxed_in": "r²SCAN", "starting_structure": "a calculated one from the Open Quantum Materials Database"}, "values": {"sites": {"Mg": {"Vzz_1e21_V_per_m2": 2.3, "asymmetry": 0.57, "Vzz_axis": "at right angles to c", "isotope": "25Mg", "quadrupole_coupling_size_MHz": 11.1, "highest_NQR_line_MHz": 3.14}, "Ru": {"Vzz_1e21_V_per_m2": 2.88, "asymmetry": 0.96, "isotope": "101Ru", "quadrupole_coupling_size_MHz": 32.0, "highest_NQR_line_MHz": 8.52}, "Ge": {"Vzz_1e21_V_per_m2": 22.4, "asymmetry": 0.0, "isotope": "73Ge", "quadrupole_coupling_size_MHz": 106, "highest_NQR_line_MHz": 17.7}}}, "ground_state": {"method": "r²SCAN", "program": "dft", "energy_above_hull_meV_per_atom": 27, "magnetic_order": "ferromagnetic", "kind_of_order_is_decided_in_this_method": false}, "notes_on_the_results": {"notes": ["At Ru and Ge, a coarser mesh of k-points may change the gradient by up to a quarter, or by 0.04 × 10²¹ V/m² where it is small.", "Where the asymmetry is near 1, Vzz's sign and axis say little.", "The remaining notes are on the crystal's structure and ground state.", "The magnetic order is undecided, since the lowest states are too close to rank with confidence. DFT often gives a metal weak moments that the real one lacks, so this one's may not be real."]}, "run_times": {"this_property": ["r²SCAN single point with electric field gradients, 2 runs (10 atoms, spin-polarised): 30 s (1,152 k-points) and 52 s (2,420 k-points) on 16 vCPUs (AMD EPYC)."]}}